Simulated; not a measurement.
{"case": "Mo in place of Ti at the interface of TiSi(010) on Si(110)", "method": "The results below are calculated by density functional theory, and not measured. Each follows the name of its functional. The learned potential PET-MAD relaxed 220 starting structures. From its lowest, r²SCAN in our DFT code (PAW, 500 eV, Gaussian smearing of 0.1 eV) relaxed 13 to 0.02 eV/Å on a shifted 3×3 k-mesh, and gave the listed sites' values on 6×5. The slab has a dipole correction. Its two ends are held, at the distance that PET-MAD's relaxation or else the clean cell gave, unless r²SCAN's stress across it was over 0.3 GPa and so reset that. HSE06, also in our DFT code, ran on the whole cell at r²SCAN's structures. Its value is its difference from r²SCAN on 4×3, added to r²SCAN's. Taking that on 3×3 instead moves the energies and shifts that are given by up to 0.02 eV. For 3 of HSE06's sites our DFT code warned that a state with a gap or unpaired electrons might lie lower, which wasn't pursued. Band edges are the bulk crystal's in the same functional, placed in the cell by the potential at its atoms. For the lower density, only each region's lowest site, and any undistorted rival of a distorted one, were relaxed again by r²SCAN in a wider cell, with spin where they had it and values on 3×3. The meshes leave a change of under about 0.03 eV between the densities unresolved. A site has spin only where a moment is given. Nothing has spin–orbit coupling.", "check_against_measurements": "This method failed its check against measurements: r²SCAN missed 14 segregation and partition energies at silicides and germanides by 0.46 eV (root mean square), against 0.28 eV for guessing zero, though nearly all of those rest on one study each and about half weren't at equilibrium. Its shifts at the lowest site missed 22 measured changes in the effective barrier, mostly at unknown densities of dopant, by 0.26 eV, against 0.29 eV for guessing no change, and had the right sign for only 11 of the 15 that were 0.1 eV or more. No measurement tested the segregation energy from the semiconductor's interior, which site is lowest, the barriers themselves, or any value in HSE06 or at the lower density.", "numerical_checks": "In 24 cases at contacts, r²SCAN single points in VASP came within 0.08 eV of our DFT code's for one segregation energy each and any shift, and a finer k-mesh moved those by up to 0.04 eV. A longer search found no lower site for that energy but for a form of Se in Si that only a dense sheet can take. A slab thinner by a fifth moved four dopants' energies at one contact by up to 0.07 eV from the semiconductor's interior and 0.13 eV from the metal's.", "limits": "This is one ordered interface at 0 K, with one dopant atom in each cell. It has no steps, dislocations, vacancies, clusters or second phases, which can dominate a real sample, and nothing tests whether so much of the dopant would dissolve.", "interface": "Calculated figures here are r²SCAN's, unless another method is named. TiSi (FeB type, space group Pnma, with a = 6.51, b = 3.63 and c = 4.99 Å before straining) is laid with its (010) face on Si(110), and its [1 0 −1] direction along the semiconductor's [0 0 1]. The semiconductor has r²SCAN's own lattice, and the contact is strained to fit it, by −0.2% along that direction and −2.8% across it, with a shear strain of 3.8%. That leaves it under a mean compression of 5.2 GPa, which a relaxed film lacks. That stress raises a dopant's energy inside the contact by about 0.16 eV for each 5 Å³ that it adds, and does the opposite for one that shrinks the crystal. This orientation was picked because it fits a small cell, and needn't be the one in which a real film grows. The Si ends in a plane of 6 Si. The next plane has 2 Si, and the one over it 4 Ti and 4 Si. At the interface, 2 Si lie off the contact's own sites, and are counted with it. The bonds from the semiconductor to the contact, up to 1.2 times the sum of the covalent radii, are 7 Si–Ti of 2.59 to 3.10 Å and 6 Si–Si of 2.33 to 2.62 Å. The slab has 29 Å of the semiconductor under 16 Å of the contact. The contact's far face is held on the strained crystal's sites, and is bare. The clean slab is calculated without spin, though r²SCAN would give that face moments of up to 0.3 μB an atom. Hydrogen closes every bond of the semiconductor's far face. The learned potential PET-MAD searched over where each crystal ends and how the two lie, with single atoms of Ti and Si added or removed, and r²SCAN relaxed 10 of its lowest structures. The lowest of those was taken. Short anneals with that potential then found no lower arrangement of the same atoms. The search may have missed a lower structure, and kept only abrupt ones, so any mixing or further reaction of the two crystals is left out. The structure wasn't compared with a measured one.", "definitions": "The segregation energy is that of the cell with Mo on the lowest site found at the interface, less that with it on the lowest found in one side's interior, both in place of Ti. It is negative where the dopant prefers the interface, which reaches from about 3.6 Å under the boundary to 4.4 Å over it. The boundary is the height at which Si, below, meets TiSi. The energies in sites count from that lowest site at the interface. Every cell is neutral and has one dopant, so in an interior too the dopants form a sheet. Its carriers can pass to the other side, 1 to 2 nm away, so that reference isn't a bulk crystal's at a set Fermi level. The shift is the doped cell's barrier for electrons less the clean cell's, from the electrostatic potential at the deep atoms of each side, so that it includes any band bending in the first 1 to 2 nm. The barrier for holes changes by as much the other way. A barrier lies between the Fermi level and a band edge of bulk Si, and is negative where the Fermi level is in that band. Mo was also tried in place of Si or as an interstitial, with DFT only where the potential put that near the lowest. Sites that replace different atoms are compared at the chemical potentials that the crystals Si and TiSi set.", "warnings": ["Some of these results are doubtful; see the notes after them."], "dopant_density_in_1e14_per_cm2": 1.59, "segregation_energy_eV": {"from the interior of TiSi": {"r2SCAN": -0.29, "HSE06": -0.38}}, "electron_barrier_shift_eV": {"r2SCAN": -0.01, "HSE06": -0.01}, "lowest_site_at_the_interface": {"relaxed_in": "r2SCAN", "place": "the second atomic layer of TiSi", "sort": "in place of Ti", "height_over_the_boundary_A": 1.7, "neighbours": "8 Si at 2.52 to 2.72 Å and 4 Ti at 3.08 to 3.44 Å", "replaces_atom": 104}, "barriers_eV": {"r2SCAN": {"clean": {"for electrons": 0.29, "for holes": 0.49}, "doped": {"for electrons": 0.28, "for holes": 0.5}}, "HSE06": {"clean": {"for electrons": 0.42, "for holes": 0.73}, "doped": {"for electrons": 0.41, "for holes": 0.74}}}, "at_a_lower_density_in_r2SCAN": {"dopant_density_in_1e14_per_cm2": 0.8, "segregation_energy_eV": {"from the interior of TiSi": -0.27}, "electron_barrier_shift_eV": 0.0, "neighbours_at_the_interface": "8 Si at 2.51 to 2.72 Å and 5 Ti at 3.07 to 3.56 Å"}, "over_all_sorts_of_site_in_r2SCAN": {"lowest_sort": {"at the interface": "in place of Ti", "inside Si": "as an interstitial", "inside TiSi": "in place of Ti"}, "segregation_energy_eV": {"from the interior of Si": -3.1, "from the interior of TiSi": -0.29}, "electron_barrier_shift_eV": -0.01}, "sites": [{"relaxed_in": "r2SCAN", "place": "the interior of Si", "sort": "as an interstitial", "height_over_the_boundary_A": -14.2, "neighbours": "10 Si at 2.44 to 2.76 Å", "counts_as_the_interface": false, "energy_eV": {"r2SCAN": 3.1}}, {"relaxed_in": "r2SCAN", "place": "the second atomic layer of TiSi", "sort": "in place of Ti", "height_over_the_boundary_A": 1.6, "neighbours": "7 Si at 2.41 to 2.81 Å and 4 Ti at 3.01 to 3.45 Å", "replaces_atom": 119, "counts_as_the_interface": true, "energy_eV": {"r2SCAN": 0.15}, "electron_barrier_shift_eV": {"r2SCAN": -0.04}}, {"relaxed_in": "r2SCAN", "place": "the second atomic layer of TiSi", "sort": "in place of Ti", "height_over_the_boundary_A": 1.7, "neighbours": "8 Si at 2.52 to 2.72 Å and 4 Ti at 3.08 to 3.44 Å", "replaces_atom": 104, "counts_as_the_interface": true, "energy_eV": {"r2SCAN": 0.0, "HSE06": 0.0}, "electron_barrier_shift_eV": {"r2SCAN": -0.01, "HSE06": -0.01}}, {"relaxed_in": "r2SCAN", "place": "the third atomic layer of TiSi", "sort": "in place of Ti", "height_over_the_boundary_A": 3.5, "neighbours": "7 Si at 2.45 to 2.66 Å and 8 Ti at 3.06 to 3.52 Å", "replaces_atom": 107, "counts_as_the_interface": true, "energy_eV": {"r2SCAN": 0.11, "HSE06": 0.17}, "electron_barrier_shift_eV": {"r2SCAN": 0.01, "HSE06": 0.02}}, {"relaxed_in": "r2SCAN", "place": "the third atomic layer of TiSi", "sort": "in place of Ti", "height_over_the_boundary_A": 3.5, "neighbours": "7 Si at 2.48 to 2.66 Å and 8 Ti at 3.04 to 3.54 Å", "replaces_atom": 126, "counts_as_the_interface": true, "energy_eV": {"r2SCAN": 0.21}, "electron_barrier_shift_eV": {"r2SCAN": -0.03}}, {"relaxed_in": "r2SCAN", "place": "the interior of TiSi", "sort": "in place of Ti", "height_over_the_boundary_A": 7.1, "neighbours": "7 Si at 2.47 to 2.69 Å and 8 Ti at 3.09 to 3.52 Å", "replaces_atom": 115, "counts_as_the_interface": false, "energy_eV": {"r2SCAN": 0.29, "HSE06": 0.38}}], "change_in_an_electrons_potential_energy": {"about": "In r²SCAN, with the dopant on that lowest site: the median over the other atoms in slices of 4 Å, against the deep atoms of Si.", "height_over_the_boundary_A": [-30, -27, -23, -18, -13, -9, -6, -2, 2, 6, 10, 14, 16], "eV": [0.0, 0.0, 0.0, 0.0, 0.0, 0.0, 0.0, 0.0, -0.05, 0.01, 0.01, 0.01, 0.01]}, "structures": {"about": "Cartesian positions in Å, both relaxed in r²SCAN. The doped one has the lowest site at the interface, and began from PET-MAD's relaxed structure. Atoms count from 1.", "cell": [[3.8496, 5.4442, 0.0], [-7.6993, 5.4442, 0.0], [0.0, 0.0, 60.0668]], "boundary_z": 37.27, "held_atoms": [1, 2, 3, 4, 13, 14, 15, 16, 25, 26, 27, 28, 37, 38, 39, 40, 41, 42, 149, 150, 151, 152, 153, 154, 155, 156, 169, 170, 171, 172, 173, 174, 175, 176], "clean": ["Si -3.870 5.435 7.718", "Si -1.946 6.774 7.718", "Si -1.946 8.147 9.627", "Si -3.870 4.062 9.627", "Si -3.870 5.424 11.549", "Si -1.945 6.785 11.549", "Si -1.944 8.146 13.472", "Si -3.869 4.063 13.472", "Si -3.868 5.424 15.397", "Si -1.943 6.785 15.397", "Si -1.943 8.146 17.322", "Si -3.867 4.063 17.322", "Si 3.829 5.435 7.717", "Si -5.795 6.774 7.717", "Si 1.904 2.703 9.626", "Si -3.870 9.506 9.626", "Si 3.830 5.424 11.548", "Si -5.794 6.785 11.548", "Si 1.905 2.702 13.471", "Si -3.869 9.507 13.471", "Si 3.831 5.424 15.395", "Si -5.793 6.785 15.395", "Si 1.907 2.702 17.319", "Si -3.867 9.507 17.320", "Si -0.021 5.435 7.717", "Si 1.904 6.774 7.717", "Si -1.946 2.703 9.626", "Si -0.021 4.062 9.626", "Si -0.020 5.424 11.549", "Si 1.905 6.785 11.548", "Si -1.944 2.702 13.472", "Si -0.019 4.063 13.472", "Si -0.019 5.424 15.397", "Si 1.906 6.785 15.396", "Si -1.943 2.702 17.321", "Si -0.018 4.063 17.322", "H -3.870 4.567 6.501", "H -1.946 7.642 6.501", "H -3.870 10.011 6.500", "H -5.794 7.641 6.500", "H -0.020 4.567 6.501", "H -1.945 2.198 6.501", "Si -3.867 5.424 19.248", "Si -1.942 6.785 19.248", "Si -1.942 8.145 21.174", "Si -3.866 4.063 21.173", "Si -3.866 5.423 23.099", "Si -1.941 6.785 23.100", "Si -1.941 8.144 25.027", "Si -3.866 4.062 25.026", "Si -3.866 5.420 26.955", "Si -1.942 6.783 26.956", "Si -1.943 8.137 28.888", "Si -3.867 4.055 28.883", "Si 3.833 5.424 19.244", "Si -5.791 6.786 19.243", "Si 1.909 2.703 21.166", "Si -3.866 9.508 21.168", "Si 3.835 5.425 23.091", "Si -5.789 6.786 23.088", "Si 1.911 2.705 25.009", "Si -3.863 9.509 25.014", "Si 3.839 5.428 26.936", "Si -5.786 6.789 26.928", "Si 1.916 2.714 28.841", "Si -3.856 9.514 28.859", "Si -0.017 5.424 19.247", "Si 1.908 6.785 19.245", "Si -1.942 2.702 21.169", "Si -0.017 4.063 21.172", "Si -0.016 5.424 23.098", "Si 1.909 6.785 23.093", "Si -1.941 2.702 25.017", "Si -0.016 4.064 25.024", "Si -0.016 5.424 26.952", "Si 1.911 6.784 26.940", "Si -1.939 2.699 28.863", "Si -0.016 4.065 28.880", "Si -3.873 5.412 30.814", "Si -1.949 6.777 30.822", "Si -1.957 8.107 32.773", "Si -3.889 4.034 32.742", "Si -3.887 5.393 34.677", "Si -1.949 6.738 34.726", "Si -2.080 7.944 36.746", "Si -4.039 3.983 36.582", "Si -3.848 10.880 30.779", "Si -5.777 6.797 30.752", "Si 1.938 2.745 32.643", "Si -3.837 9.536 32.710", "Si 0.026 0.054 34.607", "Si -5.761 6.829 34.536", "Si 2.049 2.935 36.284", "Si -3.714 9.740 36.615", "Si -0.017 5.426 30.813", "Si 1.913 6.780 30.781", "Si -1.945 2.708 32.690", "Si -0.016 4.061 32.741", "Si -0.009 5.392 34.701", "Si 1.890 6.778 34.590", "Si -2.051 2.660 36.531", "Si -0.061 4.017 36.655", "Ti 1.283 3.524 38.951", "Ti -7.450 5.613 38.976", "Si -0.340 5.495 38.693", "Si -1.035 2.499 38.875", "Ti -1.170 4.171 40.784", "Ti 1.240 3.502 42.593", "Ti -7.474 5.580 42.590", "Ti 1.639 6.272 40.656", "Si 0.246 1.966 40.794", "Si -0.033 5.640 42.552", "Si -1.223 2.342 42.585", "Si -4.755 9.577 40.792", "Ti -1.151 4.175 44.399", "Ti 1.645 6.260 44.406", "Si 0.252 1.948 44.417", "Si -4.762 9.583 44.425", "Ti -2.688 6.306 38.860", "Ti -3.601 2.720 38.799", "Si -3.770 8.521 38.936", "Si -5.036 4.799 38.818", "Ti -5.006 6.885 40.763", "Ti -2.602 6.204 42.540", "Ti -3.651 2.860 42.541", "Ti -2.185 8.980 40.799", "Si -3.597 4.656 40.682", "Si -3.902 8.329 42.608", "Si -5.032 5.088 42.573", "Si -0.919 6.832 40.683", "Ti -5.015 6.884 44.422", "Ti -2.191 8.996 44.403", "Si -3.590 4.670 44.398", "Si -0.912 6.859 44.396", "Si -5.215 6.891 38.025", "Si 1.828 6.035 37.887", "Ti 1.243 3.489 46.245", "Ti -7.487 5.585 46.249", "Si -0.045 5.621 46.237", "Si -1.210 2.359 46.239", "Ti -1.163 4.175 48.072", "Ti 1.244 3.483 49.911", "Ti -7.496 5.581 49.913", "Ti 1.651 6.263 48.072", "Si 0.250 1.952 48.071", "Si -0.045 5.618 49.897", "Si -1.207 2.355 49.897", "Si -4.760 9.579 48.072", "Ti -1.162 4.168 51.736", "Ti 1.244 3.487 53.567", "Ti -7.494 5.583 53.567", "Ti 1.649 6.264 51.736", "Si 0.251 1.951 51.736", "Si -0.045 5.616 53.567", "Si -1.208 2.355 53.567", "Si -4.762 9.579 51.736", "Ti -2.606 6.205 46.234", "Ti -3.646 2.857 46.238", "Si -3.887 8.338 46.244", "Si -5.050 5.076 46.240", "Ti -5.014 6.892 48.073", "Ti -2.607 6.204 49.912", "Ti -3.648 2.858 49.912", "Ti -2.193 8.986 48.073", "Si -3.598 4.673 48.069", "Si -3.894 8.339 49.897", "Si -5.054 5.077 49.898", "Si -0.912 6.856 48.069", "Ti -5.011 6.890 51.736", "Ti -2.606 6.209 53.567", "Ti -3.645 2.861 53.567", "Ti -2.201 8.986 51.736", "Si -3.599 4.673 51.736", "Si -3.894 8.338 53.567", "Si -5.058 5.077 53.567", "Si -0.912 6.857 51.736"], "doped": ["Si -3.870 5.435 7.722", "Si -1.946 6.774 7.722", "Si -1.946 8.147 9.631", "Si -3.870 4.062 9.631", "Si -3.868 5.427 11.553", "Si -1.944 6.788 11.554", "Si -1.942 8.151 13.477", "Si -3.867 4.069 13.478", "Si -3.866 5.432 15.402", "Si -1.940 6.794 15.403", "Si -1.939 8.157 17.328", "Si -3.864 4.074 17.328", "Si 3.829 5.435 7.722", "Si -5.795 6.774 7.721", "Si 1.904 2.703 9.630", "Si -3.870 9.506 9.630", "Si 3.831 5.427 11.552", "Si -5.793 6.788 11.553", "Si 1.907 2.707 13.475", "Si -3.867 9.513 13.477", "Si 3.834 5.432 15.400", "Si -5.790 6.794 15.401", "Si 1.911 2.713 17.324", "Si -3.864 9.519 17.326", "Si -0.021 5.435 7.722", "Si 1.904 6.774 7.722", "Si -1.946 2.703 9.631", "Si -0.021 4.062 9.631", "Si -0.019 5.427 11.553", "Si 1.906 6.787 11.554", "Si -1.942 2.707 13.476", "Si -0.017 4.069 13.478", "Si -0.016 5.432 15.402", "Si 1.909 6.794 15.402", "Si -1.939 2.713 17.326", "Si -0.014 4.074 17.328", "H -3.870 4.567 6.506", "H -1.946 7.642 6.506", "H -3.870 10.011 6.505", "H -5.794 7.641 6.504", "H -0.020 4.567 6.506", "H -1.945 2.198 6.505", "Si -3.863 5.437 19.253", "Si -1.938 6.799 19.254", "Si -1.936 8.162 21.180", "Si -3.861 4.080 21.180", "Si -3.860 5.442 23.106", "Si -1.935 6.804 23.107", "Si -1.934 8.166 25.034", "Si -3.859 4.084 25.034", "Si -3.859 5.445 26.962", "Si -1.934 6.808 26.964", "Si -1.935 8.165 28.896", "Si -3.859 4.083 28.893", "Si 3.837 5.438 19.249", "Si -5.787 6.800 19.249", "Si 1.914 2.719 21.171", "Si -3.860 9.525 21.175", "Si 3.841 5.445 23.097", "Si -5.783 6.806 23.095", "Si 1.918 2.727 25.015", "Si -3.856 9.532 25.022", "Si 3.847 5.454 26.943", "Si -5.778 6.814 26.936", "Si 1.926 2.743 28.848", "Si -3.847 9.543 28.868", "Si -0.013 5.438 19.252", "Si 1.912 6.799 19.251", "Si -1.936 2.718 21.175", "Si -0.011 4.080 21.178", "Si -0.010 5.443 23.104", "Si 1.915 6.805 23.100", "Si -1.934 2.723 25.023", "Si -0.009 4.086 25.031", "Si -0.009 5.449 26.958", "Si 1.918 6.809 26.947", "Si -1.931 2.726 28.869", "Si -0.008 4.092 28.887", "Si -3.864 5.443 30.824", "Si -1.939 6.806 30.831", "Si -1.945 8.141 32.780", "Si -3.877 4.068 32.754", "Si -3.876 5.426 34.694", "Si -1.943 6.780 34.736", "Si -2.066 7.986 36.764", "Si -4.003 4.021 36.616", "Si -3.837 10.913 30.786", "Si -5.766 6.831 30.762", "Si 1.953 2.782 32.652", "Si -3.820 9.573 32.718", "Si 0.044 0.097 34.612", "Si -5.741 6.876 34.552", "Si 2.073 2.999 36.296", "Si -3.680 9.810 36.628", "Si -0.009 5.453 30.820", "Si 1.921 6.809 30.788", "Si -1.936 2.737 32.696", "Si -0.009 4.092 32.750", "Si -0.009 5.427 34.706", "Si 1.895 6.800 34.592", "Si -2.026 2.662 36.538", "Si -0.057 4.041 36.649", "Ti 1.303 3.554 38.949", "Mo -7.453 5.566 38.956", "Si -0.337 5.498 38.679", "Si -1.023 2.492 38.867", "Ti -1.164 4.148 40.776", "Ti 1.241 3.498 42.592", "Ti -7.460 5.576 42.590", "Ti 1.638 6.268 40.667", "Si 0.261 1.955 40.785", "Si -0.034 5.626 42.552", "Si -1.212 2.327 42.581", "Si -4.735 9.584 40.788", "Ti -1.145 4.166 44.394", "Ti 1.649 6.252 44.411", "Si 0.257 1.939 44.414", "Si -4.756 9.579 44.420", "Ti -2.706 6.290 38.830", "Ti -3.595 2.707 38.802", "Si -3.774 8.490 38.936", "Si -5.052 4.795 38.874", "Ti -5.001 6.872 40.745", "Ti -2.601 6.202 42.538", "Ti -3.642 2.841 42.535", "Ti -2.186 8.937 40.842", "Si -3.591 4.642 40.690", "Si -3.907 8.317 42.611", "Si -5.027 5.076 42.578", "Si -0.918 6.809 40.675", "Ti -5.012 6.872 44.426", "Ti -2.188 8.982 44.413", "Si -3.586 4.659 44.397", "Si -0.908 6.848 44.394", "Si -5.272 6.882 37.996", "Si 1.840 6.024 37.893", "Ti 1.247 3.482 46.242", "Ti -7.482 5.579 46.247", "Si -0.043 5.614 46.238", "Si -1.206 2.353 46.238", "Ti -1.160 4.170 48.071", "Ti 1.246 3.481 49.905", "Ti -7.494 5.580 49.910", "Ti 1.654 6.257 48.073", "Si 0.252 1.948 48.069", "Si -0.044 5.615 49.898", "Si -1.205 2.353 49.896", "Si -4.757 9.574 48.069", "Ti -1.162 4.168 51.736", "Ti 1.244 3.487 53.567", "Ti -7.494 5.583 53.567", "Ti 1.649 6.264 51.736", "Si 0.251 1.951 51.736", "Si -0.045 5.616 53.567", "Si -1.208 2.355 53.567", "Si -4.762 9.579 51.736", "Ti -2.602 6.199 46.232", "Ti -3.642 2.848 46.236", "Si -3.886 8.330 46.243", "Si -5.045 5.068 46.241", "Ti -5.012 6.885 48.074", "Ti -2.605 6.203 49.911", "Ti -3.646 2.855 49.912", "Ti -2.191 8.980 48.073", "Si -3.595 4.667 48.069", "Si -3.893 8.337 49.897", "Si -5.053 5.074 49.898", "Si -0.910 6.850 48.068", "Ti -5.011 6.890 51.736", "Ti -2.606 6.209 53.567", "Ti -3.645 2.861 53.567", "Ti -2.201 8.986 51.736", "Si -3.598 4.673 51.736", "Si -3.894 8.338 53.567", "Si -5.058 5.077 53.567", "Si -0.912 6.857 51.736"]}, "notes_on_the_results": {"warnings": ["In r²SCAN the fit leaves TiSi under a mean pressure of 5.2 GPa, which can move a misfitting dopant's energy there by tenths of an eV from a relaxed film's."]}, "run_times": ["r²SCAN relaxation in our DFT code, 14 runs (176 to 177 atoms): 297 to 576 s each on 16 vCPUs (AMD EPYC).", "search of the dopant's sites with the learned potential PET-MAD (176 atoms): 684 s on 16 vCPUs (AMD EPYC).", "r²SCAN single point in our DFT code, 18 runs (2 to 177 atoms): 3 to 643 s each on 16 vCPUs (AMD EPYC).", "HSE06 single point in our DFT code, 8 runs (176 atoms): 324 to 448 s each on 32 vCPUs (AMD EPYC).", "r²SCAN relaxation in our DFT code, 3 runs (352 atoms): 322 to 477 s each on 32 vCPUs (AMD EPYC).", "r²SCAN single point in our DFT code, 3 runs (352 atoms): 238 to 425 s each on 32 vCPUs (AMD EPYC).", "r²SCAN band edges of a bulk crystal in our DFT code, 2 runs (2 atoms): 5 s each on 16 vCPUs (AMD EPYC).", "HSE06 band edges of a bulk crystal in our DFT code (2 atoms): 7 s on 16 vCPUs (AMD EPYC)."]}